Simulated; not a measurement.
{"formula": "Ag3SbCl2F6", "space_group": "C2/m", "property": "orbital make-up of the electronic states", "method": {"name": "r²SCAN, with Löwdin's projections of the states", "program": "our DFT code", "known_error": "In our tests on 61 crystals, our DFT code and VASP agreed within 0.05 eV on a centre and 1 point on a share nine times in ten, but another choice of orbitals often changes a share by 10 to 60% of itself, and typically moves a centre by 0.1 eV, or by 0.3 for an early metal's d and 0.7 for a metal's p."}, "notes": ["Our DFT code projects the states on free atoms' orbitals, made orthogonal by Löwdin's method, and our own script averages over energy, so counts and shares are approximate.", "A shell's centre is the mean energy of the middle 80% of its filled states, over all its element's atoms, and its marks are the means around their 10% and 90% points. Its count includes its share of the bonds, so a formally empty shell has one too.", "What a shell has below the lowest energy that is counted, as in the 2s bands of N, O and F, is left out, so its count can be short.", "Energies are from the valence-band top, and states are counted down to −12 eV, or −17 for Sb 5s. A shell may have gaps between its marks, so its centre is a mean and needn't be a level. Weight in a distant band can pull a mark far out, and the centre too.", "The shares of the highest filled and the lowest empty state are means over any states that are degenerate with them. Those within 0.3 eV can differ, since a flatter band nearby can outweigh that state.", "These states are calculated without spin–orbit coupling, which would split Sb 5p.", "The remaining notes are on the crystal's structure and ground state.", "r²SCAN puts Cu's and Ag's filled d levels too high, so such a compound's gap is typically 1 to 2 eV too narrow, and can close."], "caution": "Some of these results are doubtful; see the notes after them.", "structure": {"cell": {"a": 13.509, "b": 6.952, "c": 4.694, "beta": 93.95}, "sites": [["Ag", "2a", 0, 0, 0], ["Ag", "4f", 0.25, 0.25, 0.5], ["Sb", "2d", 0, 0.5, 0.5], ["Cl", "4i", 0.1814, 0, 0.1702], ["F", "4i", 0.3912, 0, 0.7342], ["F", "8j", 0.0643, 0.3042, 0.7266]], "relaxed_in": "r²SCAN", "starting_structure": "a calculated one from the Alexandria database"}, "values": {"filled_shells": {"Ag 4d": {"electrons_per_atom": 9.9, "centre_eV": -1.77, "lower_mark_eV": -3.4, "upper_mark_eV": -0.8}, "Sb 5s": {"electrons_per_atom": 0.6, "centre_eV": -10.18, "lower_mark_eV": -10.2, "upper_mark_eV": -9.9}, "Sb 5p": {"electrons_per_atom": 0.8, "centre_eV": -7.07, "lower_mark_eV": -7.2, "upper_mark_eV": -5.6}, "Cl 3p": {"electrons_per_atom": 5.5, "centre_eV": -2.92, "lower_mark_eV": -4.6, "upper_mark_eV": -0.6}, "F 2p": {"electrons_per_atom": 5.6, "centre_eV": -5.06, "lower_mark_eV": -7.3, "upper_mark_eV": -4.0}}, "shares_within_0.3_eV_of_the_valence_band_top_percent": {"Ag 4d": 58, "Cl 3p": 28, "F 2p": 4, "the rest": 10}, "shares_within_0.3_eV_of_the_conduction_band_bottom_percent": {"Sb 5s": 20, "F 2p": 14, "Ag 4d": 5, "Cl 3p": 4, "the rest": 57}, "shares_of_the_highest_filled_state_percent": {"Ag 4d": 56, "Cl 3p": 26, "F 2p": 4, "the rest": 13}, "shares_of_the_lowest_empty_state_percent": {"Sb 5s": 19, "F 2p": 12, "Ag 4d": 6, "Cl 3p": 3, "the rest": 61}}, "ground_state": {"method": "r²SCAN", "program": "our DFT code", "energy_above_hull_meV_per_atom": 11, "magnetic_order": "none"}, "notes_on_the_results": {"notes": ["The rest of the states lies in shells that aren't named, such as most elements' outer s, or in no orbital, as between the atoms. At the conduction-band bottom it is so large that the named shells are a poor description. Most metals' empty p shells aren't projected on, so their neighbours' counts and shares take in part of that weight."]}, "run_times": {"this_property": ["Our DFT code, r²SCAN single point with density of states (12 atoms, 96 k-points, 972-point k-mesh for the density of states): 44 s on 16 vCPUs (Intel Xeon)."]}}